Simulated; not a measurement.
{"formula": "BiGaTe", "space_group": "Pm", "property": "one free layer's structure and bands, and the energy to peel it off the crystal", "method": {"name": "r²SCAN+rVV10", "program": "dft", "known_error": "In our tests its exfoliation energies lay within the wide scatter of measurements for three crystals and 35% under the one measurement for a fourth, the gaps of 11 monolayers were on average a fifth narrower than tunnelling spectra give on a substrate (which itself narrows them), and the ionisation energies of three dichalcogenides were within 0.15 eV of the usual values on a substrate, so that with the narrow gaps their affinities came out 0.4 to 0.6 eV too large, while wide-gap BN's ionisation energy was 1.5 eV too small."}, "notes": ["A layer's two faces differ, and the crystal's layers all point one way, so the free layer's energy includes that of the field across it, which the crystal lacks.", "X lies along the layer's a, and Y along its b.", "The layer is polar, so its ionisation energies and affinities are for its lower face and then its upper one, by the heights in its structure.", "The layer's values leave out spin–orbit coupling, which can narrow a gap by up to about 1 eV, and move its edges, where they have Bi or Te states.", "The layer was relaxed with about 14 Å of vacuum between its images, keeping its symmetry, and wasn't tested for distortions or unstable vibrations. Its cell is converged to about 0.3% by its stress, with any steps made between relaxations in fixed cells.", "The space group and the ground state are the bulk crystal's, as are the sizes of the errors in the later notes, though their warnings about the method hold for the layer too.", "The remaining notes are on the crystal's structure and ground state.", "The ground state's two gaps alone don't show whether spin–orbit coupling has inverted the bands.", "Without spin–orbit coupling, the gap in r²SCAN+rVV10 of a compound of Pb, Bi or Po can be far wider than the real one, as it is in PbTe and Bi₂Te₃.", "With spin–orbit coupling a gap in r²SCAN+rVV10 is usually too narrow, unless the bands are inverted, so it needn't be nearer the real one than the gap without."], "caution": "Some of these results are doubtful; see the notes after them.", "values": {"exfoliation_energy_meV_per_Å2": 17.2, "exfoliation_energy_meV_per_atom": 82, "layer_band_gap_eV": 1.47, "layer_gap_is_direct": true, "layer_valence_top_at": "Y", "layer_conduction_bottom_at": "Y", "layer_ionisation_energy_eV": [5.35, 4.79], "layer_electron_affinity_eV": [3.88, 3.32], "layer_step_in_vacuum_level_eV": 0.56, "layer_magnetic_order": "none", "layer_thickness_between_outermost_nuclei_Å": 4.17, "layer_strain_when_freed_percent": {"least": -0.4, "greatest": 0.1}, "layer_spacing_in_the_crystal_Å": 7.31, "shortest_contact_between_layers_Å": 4.04}, "structure": {"free_layer": {"layer_group_in_its_standard_setting": "pm11", "cell": {"a": 4.145, "b": 6.86, "gamma": 90.0}, "columns": ["element", "x", "y", "height_Å"], "atoms": [["Bi", 0.5, 0.807, 1.993], ["Bi", 0.0, 0.1209, 2.087], ["Ga", 0.5, 0.7381, -0.698], ["Ga", 0.0, 0.1958, -0.573], ["Te", 0.0, 0.8792, -2.087], ["Te", 0.5, 0.379, -1.688]], "relaxed_in": "r²SCAN+rVV10"}, "bulk_crystal": {"cell": {"a": 6.856, "b": 4.163, "c": 7.632, "beta": 106.73}, "sites": [["Bi", "1a", 0, 0, 0], ["Bi", "1b", 0.3189, 0.5, 0.0157], ["Ga", "1a", 0.0438, 0, 0.3646], ["Ga", "1b", 0.5022, 0.5, 0.3856], ["Te", "1a", 0.4261, 0, 0.5795], ["Te", "1b", 0.9066, 0.5, 0.5156]], "relaxed_in": "r²SCAN+rVV10", "starting_structure": "a calculated one from the Alexandria database"}}, "ground_state": {"method": "r²SCAN+rVV10", "program": "dft", "energy_above_hull_meV_per_atom": 50, "magnetic_order": "none"}, "notes_on_the_results": {"notes": ["Where the edges lie is less sure than the gap, since other valleys may come close.", "The layer's gap in HSE06 isn't given, since that is set up only for a layer with a gap of its own whose two faces' vacuum levels differ by under 0.5 eV.", "In the DFT code's r²SCAN+rVV10, with no dipole correction, the layer's gap is 0.87 eV with spin–orbit coupling and 1.47 eV without. Without the dipole correction, the field of the layer's images can move both these results, so neither can be set against the 1.47 eV that it has with that correction.", "The gap with spin–orbit coupling isn't given as a value, since its run lacks a dipole correction.", "The shortest contact between the crystal's layers is Bi–Te, which may be partly a chemical bond, unlike those in the van der Waals crystals of our tests."]}, "run_times": {"this_property": ["r²SCAN+rVV10 single point, 7 runs (6 atoms): from 15 s (15 k-points, cell with vacuum) to 34 s (200 k-points) on 4 vCPUs (AMD EPYC), summing to 2.9 min.", "r²SCAN+rVV10 single point (6 atoms, 200 k-points): 17 s on 16 vCPUs (AMD EPYC).", "r²SCAN+rVV10 relaxation in a fixed cell, 4 runs (6 atoms, 40 k-points, cell with vacuum): from 13 s (5 steps) to 16 s (4 steps) on 16 vCPUs (AMD EPYC), summing to 56 s.", "r²SCAN+rVV10 single point with band energies, 2 runs (6 atoms, bands at 51 k-points): 14 s (18 k-points) and 23 s (24 k-points, cell with vacuum) on 16 vCPUs (AMD EPYC).", "r²SCAN+rVV10 single point with band energies, 3 runs (6 atoms): from 31 s (18 k-points, bands at 13 k-points) to 37 s (24 k-points, bands at 39 k-points, cell with vacuum) on 4 vCPUs (AMD EPYC), summing to 1.7 min.", "r²SCAN+rVV10+SOC single point with band energies, 2 runs (6 atoms, 15 k-points, cell with vacuum): 17 s (bands at 12 k-points) and 20 s (with a search for the band edges over many further k-points) on 16 vCPUs (AMD EPYC).", "Together these used 58 vCPU-minutes."]}}